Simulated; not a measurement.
{"subject": "A step of wet etching: the Si–N bond of Si(NH₂)₃–NH₂, attacked in water by HF₂⁻, with 6 further water molecules", "context": "The cluster is a free molecule that stands for one site of silicon nitride, with no lattice to hold it. The etchant is met in buffered and dilute HF. Clusters and etchants are crossed systematically, so this needn't be a workable etch, and one step's rate isn't a film's etch rate.", "cluster_smiles": "N[Si:1](N)(N)[NH2:2]", "etchant_smiles": "[F-:3].F", "numbered_atoms": "1 is the centre, 2 leaves it, and 3 or an atom like it attacks. Protons on N, O, S and halogens are free to move, so the names are of the starting forms.", "total_charge": -1, "method": {"search": "A learned potential (OrbMol-v2), with a correction for the solvent that we fitted to DFT, searched at random for the complexes, intermediates and saddles, with protons passing directly or by way of the other molecules. It kept only paths on which the named etchant breaks the named bond, though a water may bind the centre too, and which leave the cluster's other bonds whole. So an attack by another of the molecules, on another bond or on a capping group may be faster. Most of that search ran on a quicker network that we taught to copy the potential, which then refined the lowest. All structures are closed shells, so no path by way of radicals, or of the solid's own electrons and holes, was searched.", "structures_and_vibrations": "B3LYP-D4 in PySCF, in a C-PCM continuum of water with SMD's radii (but at least 2 Å for metals), then converged the lowest candidates, followed each saddle downhill to both its ends by relaxations in short steps, and gave the vibrations, by differences of its forces. Its basis is def2-SVP on H to F, and def2-TZVP on heavier atoms without the main groups' f functions, with diffuse functions on N, chalcogens and halogens. Every structure, vibration and energy here is from DFT or beyond. ", "energies": "Final energies are single points by PySCF, in the def2-TZVPD basis with density fitting, in SMD's continuum of water at 25 °C, with SMD18's radii for Br and I and at least 2 Å for each metal. Elements past Kr have def2's scalar-relativistic core potentials, and there is no other relativity, no spin–orbit coupling and no counterpoise correction. The second continuum is C-PCM, with 1.2 times the van der Waals radii (1.32 Å for H, and at least 2.4 Å for metals) and no surface tensions. The values in a vacuum are on the same structures. There most ions with two or more negative charges don't bind their last electrons, which only the basis holds in. CCSD(T) is a composite estimate of its basis limit in a vacuum, with ωB97M-V's solvation energy added: Hartree–Fock in quadruple zeta, MP2's correlation extrapolated from triple and quadruple zeta (both by PySCF), and Psi4's DLPNO-CCSD(T) less its local MP2 in triple zeta, with its normal cut-offs, but for a tight one on pairs and looser ones on triples. The bases are jun-cc-pV(n+d)Z for H, B to F and Al to Cl, cc-pwCVnZ for the d block, and aug-cc-pwCVnZ less its highest diffuse shell for the heavier p block, with core potentials from Cu on. The d block's outer cores and the heavier p block's d shells are correlated, and other cores are frozen. On 14 small reactions of ours, the local approximation was 0.014 eV (0.6% of their mean size) from canonical CCSD(T) on average, and at most 0.04 eV (3%), and bound every complex a little too weakly.", "charges_and_bond_orders": "Charges, Wiberg's bond orders (both in intrinsic atomic orbitals) and frontier levels are ωB97M-V's in SMD. Atoms are numbered by their lines in that point's own structure, and angles are in degrees.", "free_energies": "A free energy adds to each method's energy the zero-point and thermal terms of a rigid rotor and harmonic oscillator, with Grimme's free-rotor entropy for soft modes, at 1 mol/L. Each state is the lowest arrangement that was found for it, with no symmetry number or entropy of conformers, so values are for one bond. Changes of conformer and of hydrogen bonds, the moves of protons away from an intermediate's centre or within the reactants' and products' complexes, and a metal's uptake of water are all taken to be fast.", "barriers_and_rates": "The barrier is the largest rise in free energy along the path, from the separate reactants, their complex, or any intermediate that is reached before that rise's top. B3LYP-D4, with estimated thermal terms, judges which minima off the path are so reached. But where such a minimum seemed deep enough to raise the barrier, and its way in lay within about 30 kJ/mol of that top, ωB97M-V at 25 °C settles it for all methods. Every method's barrier is along the path that is lowest by ωB97M-V, which needn't be its own lowest. Rates are Eyring's, with no tunnelling or recrossing. The continuum is that of pure water at 25 °C at every temperature, which is a rough stand-in for a hot or concentrated bath, and its own entropy is counted in the energy. Bringing molecules together costs a gas's entropy here, so a barrier from the separate reactants probably grows too fast with temperature, by roughly 15 kJ/mol in 100 K, and these rates give no reliable activation energy."}, "known_errors": "These calculations missed their check against measurements, in every method. On 31 measured rates of molecules in water, ωB97M-V's barriers are 13 kJ/mol (17%) off on average, which is over a hundredfold in rate. It orders 49 of 53 clearly different pairs of molecules' rates rightly, but its differences are about as far off as the measured ones are large. Against 19 etch rates of Si, Ge and their compounds, each taken as one site's barrier, it's 27 kJ/mol (30%) off, and orders only 16 of 21 clear pairs rightly, so it doesn't predict selectivities. Its 22 activation energies are 30 kJ/mol (51%) too low on average. No molecule tested an oxidation, fluoride's attack on Si, or any bond of Si or Ge but Si–O, and nothing tested HfO₂, ZrO₂, a low-k film or any III–V compound but AlN. For Si–N bonds, ωB97M-V's barriers are 38 kJ/mol (40%) too low on average against six etch rates of silicon nitride, and they wrongly make it faster than silica in dilute HF. In our own tests, three new searches in place of the one, with an earlier and less thorough way of following them up, moved 102 barriers by 4 kJ/mol (6%) on average, 13 of them by over 10, and by at most 26. Converging and vibrating the structures again in a triple-zeta basis on every atom moved 21 smaller cases' barriers by 1.2 kJ/mol (1.4%) on average, and by at most 4. The forces leave out the grid's response. Adding it, on a finer grid, moved 34 structures' free energies by 0.3 kJ/mol on average (0.4% of a typical barrier), and by at most 3.", "separate_reactants": {"about": "The zero of every level is the cluster alone at 1 mol/L, and the etchant together with its waters at 1 mol/L, each in the continuum.", "cluster": {"centre": "Si2", "centre's_charge": 1.73, "centre's_neighbours": [{"atoms": "Si2–N5", "group": "NH₂, which leaves", "length_ang": 1.724, "bond_order": 0.8, "charge": -1.06, "hydrogen_bonds_accepted": 0}, {"atoms": "Si2–N1", "group": "NH₂", "length_ang": 1.724, "bond_order": 0.8, "charge": -1.06, "hydrogen_bonds_accepted": 0, "angle_from_the_leaving_atom": 103}, {"atoms": "Si2–N3", "group": "NH₂", "length_ang": 1.724, "bond_order": 0.8, "charge": -1.06, "hydrogen_bonds_accepted": 0, "angle_from_the_leaving_atom": 103}, {"atoms": "Si2–N4", "group": "NH₂", "length_ang": 1.724, "bond_order": 0.8, "charge": -1.06, "hydrogen_bonds_accepted": 0, "angle_from_the_leaving_atom": 123}], "highest_filled_eV": -9.204, "lowest_empty_eV": 0.841}, "etchant_with_its_waters": {"molecules": "HF₂⁻ + 6 H₂O", "highest_filled_eV": -11.17}}, "mechanism": "associative: the centre takes a new group, and the bond breaks afterwards", "lowest_path_found": [{"point": "the reactants' complex", "molecules": "SiH₉N₄⁺ + 2 F⁻ + 6 H₂O", "free_energy_at_25_C_kJ_per_mol": {"ωB97M-V": 0.7, "PBE0-D3(BJ)": -8.8, "r²SCAN-D4": -7.3, "LC-ωPBE-D3(BJ)": -7.3, "ωB97M-V in C-PCM": 20.3}, "energy_without_thermal_terms_by_ωB97M-V_kJ_per_mol": -63.5, "centre": "Si2", "centre's_charge": 1.78, "centre's_neighbours": [{"atoms": "Si2–N5", "group": "NH₂, which leaves", "length_ang": 1.715, "bond_order": 0.82, "charge": -1.02, "hydrogen_bonds_accepted": 1}, {"atoms": "Si2–N1", "group": "NH₂", "length_ang": 1.712, "bond_order": 0.82, "charge": -1.02, "hydrogen_bonds_accepted": 1, "angle_from_the_leaving_atom": 114}, {"atoms": "Si2–N3", "group": "NH₂", "length_ang": 1.689, "bond_order": 0.89, "charge": -1.05, "hydrogen_bonds_accepted": 0, "angle_from_the_leaving_atom": 115}, {"atoms": "Si2–N4", "group": "NH₃", "length_ang": 1.826, "bond_order": 0.56, "charge": -0.82, "hydrogen_bonds_accepted": 0, "angle_from_the_leaving_atom": 103}]}, {"point": "saddle 1", "what": "Between the two ends of its descents, Si2–F6 forms.", "unstable_mode_per_cm": "142i", "that_mode_mostly_changes": ["Si2–F6"], "free_energy_at_25_C_kJ_per_mol": {"ωB97M-V": 20.3, "PBE0-D3(BJ)": 17.8, "r²SCAN-D4": 14.2, "LC-ωPBE-D3(BJ)": 15.7, "ωB97M-V in C-PCM": 39.9}, "energy_without_thermal_terms_by_ωB97M-V_kJ_per_mol": -49.9, "centre": "Si2", "centre's_charge": 1.76, "centre's_neighbours": [{"atoms": "Si2–N5", "group": "NH₃, which leaves", "length_ang": 1.845, "bond_order": 0.54, "charge": -0.78, "hydrogen_bonds_accepted": 0}, {"atoms": "Si2–N1", "group": "NH₂", "length_ang": 1.746, "bond_order": 0.76, "charge": -1.02, "hydrogen_bonds_accepted": 1, "angle_from_the_leaving_atom": 98}, {"atoms": "Si2–N3", "group": "NH₂", "length_ang": 1.72, "bond_order": 0.81, "charge": -1.01, "hydrogen_bonds_accepted": 1, "angle_from_the_leaving_atom": 110}, {"atoms": "Si2–N4", "group": "NH₂", "length_ang": 1.698, "bond_order": 0.87, "charge": -1.04, "hydrogen_bonds_accepted": 0, "angle_from_the_leaving_atom": 109}, {"atoms": "Si2–F6", "group": "F", "length_ang": 2.412, "bond_order": 0.14, "charge": -0.7, "hydrogen_bonds_accepted": 2, "angle_from_the_leaving_atom": 76}]}, {"point": "intermediate 1", "what": "an adduct", "molecules": "SiH₉N₄F + F⁻ + 6 H₂O", "free_energy_at_25_C_kJ_per_mol": {"ωB97M-V": -33.2, "PBE0-D3(BJ)": -35.1, "r²SCAN-D4": -38.5, "LC-ωPBE-D3(BJ)": -36.6, "ωB97M-V in C-PCM": -16.8}, "energy_without_thermal_terms_by_ωB97M-V_kJ_per_mol": -107.7, "note": "It's the same molecule as intermediate 2, but for its conformer and any protons away from the centre, with a like group named as the one that leaves. So no saddle need be crossed between them.", "centre": "Si2", "centre's_charge": 1.77, "centre's_neighbours": [{"atoms": "Si2–N5", "group": "NH₃, which leaves", "length_ang": 2.013, "bond_order": 0.41, "charge": -0.78, "hydrogen_bonds_accepted": 0}, {"atoms": "Si2–N1", "group": "NH₂", "length_ang": 1.756, "bond_order": 0.74, "charge": -1.01, "hydrogen_bonds_accepted": 1, "angle_from_the_leaving_atom": 88}, {"atoms": "Si2–N3", "group": "NH₂", "length_ang": 1.755, "bond_order": 0.74, "charge": -1.01, "hydrogen_bonds_accepted": 1, "angle_from_the_leaving_atom": 88}, {"atoms": "Si2–N4", "group": "NH₂", "length_ang": 1.755, "bond_order": 0.74, "charge": -1.02, "hydrogen_bonds_accepted": 1, "angle_from_the_leaving_atom": 88}, {"atoms": "Si2–F6", "group": "F", "length_ang": 1.724, "bond_order": 0.48, "charge": -0.66, "hydrogen_bonds_accepted": 0, "angle_from_the_leaving_atom": 179}]}, {"point": "saddle 2", "what": "Between the two ends of its descents, Si2–N5 breaks.", "unstable_mode_per_cm": "105i", "that_mode_mostly_changes": ["Si2–N5"], "free_energy_at_25_C_kJ_per_mol": {"ωB97M-V": -10.5, "PBE0-D3(BJ)": -7.7, "r²SCAN-D4": -12.1, "LC-ωPBE-D3(BJ)": -7.9, "ωB97M-V in C-PCM": 3.5}, "energy_without_thermal_terms_by_ωB97M-V_kJ_per_mol": -66.1, "centre": "Si2", "centre's_charge": 1.85, "centre's_neighbours": [{"atoms": "Si2–N5", "group": "NH₃, which leaves", "length_ang": 2.989, "bond_order": 0.07, "charge": -0.86, "hydrogen_bonds_accepted": 0}, {"atoms": "Si2–N1", "group": "NH₂", "length_ang": 1.72, "bond_order": 0.79, "charge": -1.02, "hydrogen_bonds_accepted": 1, "angle_from_the_leaving_atom": 73}, {"atoms": "Si2–N3", "group": "NH₂", "length_ang": 1.717, "bond_order": 0.79, "charge": -1.02, "hydrogen_bonds_accepted": 1, "angle_from_the_leaving_atom": 76}, {"atoms": "Si2–N4", "group": "NH₂", "length_ang": 1.723, "bond_order": 0.78, "charge": -1.03, "hydrogen_bonds_accepted": 1, "angle_from_the_leaving_atom": 83}, {"atoms": "Si2–F6", "group": "F", "length_ang": 1.646, "bond_order": 0.58, "charge": -0.61, "hydrogen_bonds_accepted": 0, "angle_from_the_leaving_atom": 169}]}, {"point": "the products' complex", "molecules": "SiH₈N₃OF + NH₃ + F⁻ + 5 H₂O", "free_energy_at_25_C_kJ_per_mol": {"ωB97M-V": -47.9, "PBE0-D3(BJ)": -47.2, "r²SCAN-D4": -57.0, "LC-ωPBE-D3(BJ)": -54.4, "ωB97M-V in C-PCM": -29.9}, "energy_without_thermal_terms_by_ωB97M-V_kJ_per_mol": -111.5, "centre": "Si2", "centre's_charge": 1.8, "centre's_neighbours": [{"atoms": "Si2–N5", "group": "NH₃, which leaves", "length_ang": 4.506, "bond_order": 0, "charge": -0.86, "hydrogen_bonds_accepted": 1}, {"atoms": "Si2–N1", "group": "NH₃", "length_ang": 1.993, "bond_order": 0.42, "charge": -0.76, "hydrogen_bonds_accepted": 0}, {"atoms": "Si2–N3", "group": "NH₃", "length_ang": 1.955, "bond_order": 0.45, "charge": -0.77, "hydrogen_bonds_accepted": 0}, {"atoms": "Si2–N4", "group": "NH₂", "length_ang": 1.715, "bond_order": 0.83, "charge": -1.04, "hydrogen_bonds_accepted": 0}, {"atoms": "Si2–F7", "group": "F", "length_ang": 1.66, "bond_order": 0.55, "charge": -0.62, "hydrogen_bonds_accepted": 0}, {"atoms": "Si2–O12", "group": "O", "length_ang": 1.611, "bond_order": 0.86, "charge": -1.04, "hydrogen_bonds_accepted": 4}], "imaginary_modes_counted_as_real_per_cm": ["37i"]}], "barrier": {"at_25_C_kJ_per_mol": {"ωB97M-V": 22.7, "PBE0-D3(BJ)": 27.4, "r²SCAN-D4": 26.4, "LC-ωPBE-D3(BJ)": 28.8, "ωB97M-V in C-PCM": 39.9}, "range_over_the_methods_kJ_per_mol": 17.2, "that_range_as_percent_of_ωB97M-V's_barrier": 76, "by_ωB97M-V_it_runs": "from intermediate 1 to saddle 2", "its_parts_by_ωB97M-V_kJ_per_mol": {"energy_in_a_vacuum": 39.9, "the_continuum": 1.7, "zero_point_energy": -13.9, "thermal_enthalpy": 3.7, "minus_T_times_entropy": -8.7}, "the_same_rise_by_the_structures'_B3LYP-D4_kJ_per_mol": 16.7}, "rates": [{"barrier_by_ωB97M-V_kJ_per_mol": 22.7, "log10_of_the_rate_per_second_with_1_mol_per_L_of_etchant": {"ωB97M-V": 8.8, "PBE0-D3(BJ)": 8.0, "r²SCAN-D4": 8.2, "LC-ωPBE-D3(BJ)": 7.8, "ωB97M-V in C-PCM": 5.8}}, {"celsius": 80, "barrier_by_ωB97M-V_kJ_per_mol": 30.5, "log10_of_the_rate_per_second_with_1_mol_per_L_of_etchant": {"ωB97M-V": 8.4, "PBE0-D3(BJ)": 8.7, "r²SCAN-D4": 9.2, "LC-ωPBE-D3(BJ)": 8.8, "ωB97M-V in C-PCM": 5.4}}], "another_path": {"mechanism": "associative: the centre takes a new group, and the bond breaks afterwards", "points": ["the reactants' complex", {"point": "saddle 3", "what": "Between the two ends of its descents, Si2–F6 forms.", "unstable_mode_per_cm": "157i", "that_mode_mostly_changes": ["Si2–F6"], "free_energy_at_25_C_kJ_per_mol": {"ωB97M-V": 21.0, "PBE0-D3(BJ)": 18.8, "r²SCAN-D4": 17.4, "LC-ωPBE-D3(BJ)": 15.1, "ωB97M-V in C-PCM": 42.0}, "energy_without_thermal_terms_by_ωB97M-V_kJ_per_mol": -35.6, "centre": "Si2", "centre's_charge": 1.76, "centre's_neighbours": [{"atoms": "Si2–N5", "group": "NH₂, which leaves", "length_ang": 1.748, "bond_order": 0.76, "charge": -1.02, "hydrogen_bonds_accepted": 1}, {"atoms": "Si2–N1", "group": "NH₂", "length_ang": 1.699, "bond_order": 0.87, "charge": -1.03, "hydrogen_bonds_accepted": 0, "angle_from_the_leaving_atom": 105}, {"atoms": "Si2–N3", "group": "NH₂", "length_ang": 1.723, "bond_order": 0.8, "charge": -1.0, "hydrogen_bonds_accepted": 1, "angle_from_the_leaving_atom": 101}, {"atoms": "Si2–N4", "group": "NH₃", "length_ang": 1.845, "bond_order": 0.55, "charge": -0.79, "hydrogen_bonds_accepted": 0, "angle_from_the_leaving_atom": 100}, {"atoms": "Si2–F6", "group": "F", "length_ang": 2.365, "bond_order": 0.15, "charge": -0.69, "hydrogen_bonds_accepted": 2, "angle_from_the_leaving_atom": 174}]}, {"point": "intermediate 2", "what": "an adduct", "molecules": "SiH₉N₄F + F⁻ + 6 H₂O", "energy_without_thermal_terms_by_ωB97M-V_kJ_per_mol": -100.5, "note": "It's the same molecule as intermediate 1, but for its conformer and any protons away from the centre, with a like group named as the one that leaves. So no saddle need be crossed between them.", "centre": "Si2", "centre's_charge": 1.77, "centre's_neighbours": [{"atoms": "Si2–N5", "group": "NH₂, which leaves", "length_ang": 1.764, "bond_order": 0.72, "charge": -0.99, "hydrogen_bonds_accepted": 1}, {"atoms": "Si2–N1", "group": "NH₂", "length_ang": 1.753, "bond_order": 0.75, "charge": -1.01, "hydrogen_bonds_accepted": 1, "angle_from_the_leaving_atom": 119}, {"atoms": "Si2–N3", "group": "NH₂", "length_ang": 1.758, "bond_order": 0.74, "charge": -1.0, "hydrogen_bonds_accepted": 1, "angle_from_the_leaving_atom": 119}, {"atoms": "Si2–N4", "group": "NH₃", "length_ang": 1.985, "bond_order": 0.43, "charge": -0.79, "hydrogen_bonds_accepted": 0, "angle_from_the_leaving_atom": 88}, {"atoms": "Si2–F6", "group": "F", "length_ang": 1.728, "bond_order": 0.47, "charge": -0.67, "hydrogen_bonds_accepted": 0, "angle_from_the_leaving_atom": 90}]}, "intermediate 1", "saddle 2", "the products' complex"], "barrier_at_25_C_kJ_per_mol": {"ωB97M-V": 22.7, "PBE0-D3(BJ)": 27.6, "r²SCAN-D4": 26.4, "LC-ωPBE-D3(BJ)": 28.8, "ωB97M-V in C-PCM": 42.0}}, "net_reaction": {"about": "That bond's reaction with the neutral reagent, between separate molecules in the continuum with no explicit water, each at 1 mol/L but for water, which is pure. Against eight measured equilibria, ωB97M-V's net reactions are 28 kJ/mol (109%) too favourable for the four in which HF replaces a borate's OH, and 6 (47%) off on average for the rest. Against the NBS tables (Wagman et al., J. Phys. Chem. Ref. Data 11, Suppl. 2, 1982), ωB97M-V in SMD hydrates a lone HF 14 kJ/mol (43%) too weakly, and a water 4 kJ/mol (16%) too strongly, which by itself makes the side with HF too high.", "smiles": "F + N[Si](N)(N)N >> N + N[Si](N)(N)F", "free_energy_at_25_C_kJ_per_mol": {"ωB97M-V": -97.4, "PBE0-D3(BJ)": -93.3, "r²SCAN-D4": -100.8, "LC-ωPBE-D3(BJ)": -94.6, "CCSD(T)": -95.3, "ωB97M-V in C-PCM": -98.0}, "energy_without_thermal_terms_by_ωB97M-V_kJ_per_mol": -91.0}, "starts_in_the_search": 9538, "series": ["Si–NH₂, with NH₂ or OH on the centre, in which what changes is the number of OH groups on the centre", "Si–NH₂, with NH₂ or F on the centre, in which what changes is the number of F groups on the centre", "Si–NH₂, with NH₂ or NHSiH₃ on the centre, in which what changes is the number of NHSiH₃ groups on the centre", "Si(NH₂)₃ bound to N, in which what changes is the group that leaves", "Si(NH₂)₃–NH₂ with each etchant"], "structures_ang": {"the separate cluster": ["N -1.198 -1.166 0.421", "Si 0.000 -0.001 -0.001", "N 0.064 1.573 0.702", "N -0.334 0.322 -1.661", "N 1.466 -0.730 0.536", "H -1.166 -1.616 1.333", "H -2.162 -1.032 0.125", "H -0.646 2.262 0.464", "H 0.356 1.682 1.670", "H -0.529 -0.448 -2.296", "H 0.169 1.063 -2.143", "H 2.333 -0.197 0.517", "H 1.647 -1.711 0.332"], "the reactants' complex": ["N 1.196 -0.339 1.787", "Si 1.706 -0.851 0.235", "N 1.654 -2.537 0.142", "N 0.461 -0.107 -0.874", "N 3.166 -0.133 -0.305", "F 0.047 2.514 -0.380", "F -1.918 -1.371 -0.571", "O -3.308 0.825 -1.130", "O -1.436 2.370 -2.604", "O -2.117 2.120 1.099", "O 2.672 2.774 -0.109", "O -1.700 -0.521 1.957", "O -1.166 -3.749 0.243", "H 1.228 0.659 1.999", "H 1.546 -0.868 2.586", "H 0.779 -3.054 0.273", "H 2.301 -3.034 -0.465", "H 0.294 0.916 -0.673", "H 0.735 -0.167 -1.862", "H 3.992 -0.263 0.281", "H 3.432 -0.257 -1.284", "H -0.470 -0.596 -0.793", "H -2.843 -0.036 -0.984", "H -3.038 1.355 -0.346", "H -0.839 2.500 -1.829", "H -2.148 1.806 -2.231", "H -1.287 2.304 0.591", "H -1.969 1.231 1.497", "H 2.922 1.827 -0.177", "H 1.687 2.756 -0.202", "H -0.716 -0.506 1.994", "H -1.879 -0.878 1.054", "H -1.495 -3.825 1.151", "H -1.490 -2.865 -0.071"], "saddle 1": ["N -1.380 -1.173 2.399", "Si -1.396 -1.079 0.655", "N -2.310 0.353 0.387", "N -1.747 -2.638 0.084", "N 0.398 -0.745 0.385", "F -1.214 -0.804 -1.734", "F 1.497 1.576 1.341", "O -0.264 1.548 -2.381", "O -0.606 2.666 0.174", "O 0.163 0.947 3.575", "O 3.508 0.906 -0.156", "O 2.285 0.495 -2.630", "O 0.871 -1.945 -2.918", "H -2.287 -1.053 2.853", "H -0.942 -2.003 2.801", "H -2.728 0.458 -0.535", "H -2.983 0.596 1.113", "H -1.882 -2.834 -0.903", "H -2.177 -3.323 0.700", "H 0.611 -0.733 -0.617", "H 0.974 -1.484 0.804", "H 0.746 0.161 0.785", "H -0.333 2.048 -1.536", "H -0.676 0.668 -2.165", "H -1.233 1.915 0.317", "H 0.222 2.354 0.618", "H -0.391 0.218 3.199", "H 0.706 1.236 2.805", "H 4.135 1.643 -0.193", "H 2.774 1.215 0.445", "H 1.414 0.954 -2.537", "H 2.734 0.632 -1.763", "H 1.479 -1.177 -2.847", "H 0.033 -1.597 -2.523"], "intermediate 1": ["N 2.102 -0.125 1.813", "Si 1.777 -0.434 0.116", "N 0.837 0.730 -0.802", "N 2.197 -1.940 -0.683", "N 0.044 -1.288 0.681", "F 3.251 0.329 -0.349", "F -1.720 -0.775 -1.499", "O -2.774 0.847 0.252", "O 0.437 1.935 2.825", "O 0.222 -2.191 -2.786", "O -1.763 0.175 2.783", "O -0.653 2.737 0.400", "O -1.899 0.904 -3.513", "H 3.071 0.100 2.034", "H -2.423 0.215 -0.437", "H -0.023 0.372 -1.222", "H 1.371 1.216 -1.520", "H 1.931 -2.819 -0.242", "H 3.161 -2.016 -1.003", "H -0.438 -0.772 1.429", "H 0.167 -2.242 1.033", "H -1.025 0.816 2.894", "H 1.762 -0.803 2.494", "H -0.035 2.066 -0.015", "H 1.070 1.260 2.459", "H 0.058 2.357 2.019", "H -0.525 -1.704 -2.370", "H 0.956 -2.101 -2.128", "H -2.189 0.433 1.935", "H -0.628 -1.333 -0.102", "H -1.509 2.260 0.382", "H -3.717 0.953 0.064", "H -1.266 0.588 -4.175", "H -1.826 0.253 -2.767"], "saddle 2": ["N 2.078 -0.309 2.181", "Si 2.112 -0.449 0.467", "N 0.936 0.410 -0.441", "N 2.359 -2.053 -0.110", "N -0.495 -1.583 1.392", "F 3.465 0.422 0.121", "F -1.563 -0.889 -1.419", "O -3.035 0.508 0.213", "O 0.641 1.994 3.133", "O 0.030 -3.024 -1.578", "O -1.167 3.304 -1.840", "O -0.871 2.178 0.761", "O -1.200 0.891 -3.267", "H 2.996 -0.291 2.630", "H -3.687 0.985 -0.320", "H 0.133 -0.113 -0.804", "H 1.314 1.004 -1.180", "H 2.887 -2.143 -0.980", "H 2.710 -2.739 0.560", "H -0.481 -2.574 1.638", "H -1.036 -1.499 0.529", "H -1.072 3.005 -0.910", "H 1.468 -0.964 2.664", "H -0.165 1.574 0.399", "H 1.181 1.232 2.808", "H 0.007 2.143 2.398", "H -0.592 -2.258 -1.559", "H 0.783 -2.731 -1.014", "H -1.190 2.468 -2.358", "H -1.027 -1.106 2.122", "H -1.692 1.639 0.676", "H -2.516 -0.042 -0.439", "H -1.945 0.836 -3.884", "H -1.368 0.178 -2.588"], "the products' complex": ["N -2.361 1.149 -0.552", "Si -1.146 -0.408 -0.820", "N -0.189 -2.071 -1.194", "N -1.700 -1.059 0.667", "N -0.088 0.570 3.450", "F 0.992 -2.063 3.121", "F -2.049 -0.719 -2.178", "O 0.001 2.999 -2.098", "O 0.276 2.200 1.230", "O 1.233 0.003 -3.498", "O 2.624 0.068 -0.285", "O 0.136 0.537 -1.064", "O 1.904 -2.425 0.797", "H -3.344 0.894 -0.414", "H -2.076 1.715 0.254", "H 0.294 -2.014 -2.095", "H 0.539 -2.271 -0.477", "H 0.319 0.966 4.300", "H -0.803 -2.890 -1.241", "H 1.540 -2.266 1.732", "H 2.183 -0.090 -3.335", "H -2.326 1.772 -1.364", "H 0.043 2.083 -1.701", "H -0.111 3.587 -1.337", "H -1.254 -1.861 1.103", "H 0.156 1.593 2.018", "H -2.193 -0.502 1.359", "H 0.848 0.221 -2.608", "H 3.128 -0.088 -1.097", "H 1.684 0.237 -0.593", "H -1.089 0.466 3.635", "H 0.300 -0.384 3.342", "H 2.257 -1.559 0.498", "H 0.270 1.610 0.444"], "saddle 3": ["N -1.426 -2.175 1.851", "Si -1.289 -1.016 0.616", "N -0.663 -1.231 -0.975", "N -0.621 0.537 1.353", "N -2.924 -0.501 0.277", "F 0.988 -1.473 1.067", "F -0.554 2.792 -0.167", "O 2.002 3.333 0.314", "O 0.166 1.226 -2.162", "O 1.464 -3.992 0.577", "O 2.799 1.422 -1.649", "O 3.335 -0.624 0.204", "O -3.147 2.253 -0.487", "H -2.312 -2.645 2.014", "H -0.628 -2.675 2.228", "H 0.197 -1.769 -1.055", "H -1.337 -1.542 -1.676", "H 0.337 0.358 1.674", "H -0.599 1.373 0.714", "H -3.375 -0.953 -0.519", "H -3.577 -0.528 1.060", "H -1.172 0.818 2.172", "H 1.036 3.178 0.168", "H 2.425 2.749 -0.347", "H -0.119 0.358 -1.778", "H -0.129 1.881 -1.479", "H 1.300 -3.028 0.763", "H 2.366 -4.025 0.227", "H 3.310 1.567 -2.459", "H 1.849 1.320 -1.935", "H 3.168 0.070 -0.468", "H 2.438 -0.911 0.509", "H -3.097 1.296 -0.237", "H -2.211 2.553 -0.395"], "intermediate 2": ["N -2.653 0.643 -1.372", "Si -1.587 0.676 0.019", "N -1.220 2.163 0.882", "N -0.053 1.046 -1.184", "N -0.782 -0.815 0.507", "F -2.889 0.331 1.102", "F 0.515 -1.153 -2.782", "O 1.934 -2.604 -1.254", "O 0.928 -0.848 2.646", "O 2.523 1.519 0.337", "O -2.032 -1.810 -2.738", "O 3.028 -1.187 0.836", "O 0.949 1.938 2.644", "H -2.426 1.222 -2.179", "H -3.649 0.727 -1.174", "H -0.817 2.930 0.345", "H 0.140 2.014 2.062", "H 0.823 1.212 -0.661", "H -0.199 1.880 -1.760", "H -0.151 -1.240 -0.172", "H -1.431 -1.536 0.821", "H 0.142 0.258 -1.839", "H 1.357 -2.040 -1.862", "H 1.356 -3.315 -0.940", "H 0.247 -0.818 1.898", "H 0.586 -1.483 3.292", "H 2.767 0.571 0.457", "H 2.048 1.746 1.169", "H -2.359 -1.019 -2.243", "H -1.057 -1.631 -2.797", "H 2.620 -1.701 0.095", "H 2.348 -1.189 1.546", "H 0.980 0.980 2.854", "H -1.986 2.531 1.445"]}, "run_times": ["search by a learned potential (OrbMol-v2) plus a model of solvation (34 atoms): 977 s on 32 vCPUs (Intel Xeon).", "convergence of saddles, with the descents to their ends, by B3LYP-D4 in C-PCM water, in PySCF, 3 runs (34 atoms): 694 to 899 s each on 16 vCPUs (AMD EPYC, Intel Xeon).", "relaxation of the lowest candidates by B3LYP-D4 in C-PCM water, in PySCF, 4 runs (34 atoms): 428 to 675 s each on 16 vCPUs (AMD EPYC, Intel Xeon).", "vibrations by B3LYP-D4 in C-PCM water, in PySCF, 7 runs (34 atoms): 707 to 1,749 s each on 32 vCPUs (AMD EPYC, Intel Xeon).", "search by a learned potential (OrbMol-v2) plus a model of solvation, 3 runs (11 to 21 atoms): 122 to 1,103 s each on 16 vCPUs (AMD EPYC).", "relaxation of the lowest candidates by B3LYP-D4 in C-PCM water, in PySCF, 5 runs (2 to 21 atoms): 12 to 281 s each on 4 vCPUs (AMD EPYC, Intel Xeon).", "vibrations by B3LYP-D4 in C-PCM water, in PySCF, 4 runs (2 to 13 atoms): 7 to 189 s each on 4 vCPUs (AMD EPYC).", "vibrations by B3LYP-D4 in C-PCM water, in PySCF (21 atoms): 340 s on 16 vCPUs (AMD EPYC).", "search by a learned potential (OrbMol-v2) plus a model of solvation, 2 runs (2 to 4 atoms): 11 to 14 s each on 4 vCPUs (AMD EPYC).", "def2-TZVPD single points in PySCF, in four functionals in SMD water, and in ωB97M-V also in C-PCM and a vacuum, 7 runs (34 atoms): 777 to 971 s each on 8 vCPUs (AMD EPYC, Intel Xeon).", "def2-TZVPD single points in PySCF, in four functionals in SMD water, and in ωB97M-V also in C-PCM and a vacuum, 5 runs (2 to 21 atoms): 11 to 374 s each on 4 vCPUs (AMD EPYC)."]}